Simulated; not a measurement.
{"material": "amorphous Hf₀.₈Ti₀.₂O₁.₇₁N₀.₁₉ on GaN", "family": "amorphous insulators on GaN and silicon carbide", "design": {"channel": "GaN", "host": "Hf", "guest": "Ti", "share": 0.2, "nitrogen": 0.1}, "what": "one periodic stack of amorphous Hf₀.₈Ti₀.₂O₁.₇₁N₀.₁₉ and GaN(0001), with two interfaces", "formula": "Ga120Hf29Ti7H18N128O69", "method": "Quenched from the melt with the learned potential PET-MAD, and partly relaxed in r²SCAN with the channel's inner planes held. The barriers use this stack's line-up, HSE06 edges for the channel, and dielectric-dependent PBE0 edges for the vibrating glass. The channel is two mirrored halves, whose backs are capped with hydrogen and face each other across a gap.", "check_against_measurements": {"summary": "Barriers for holes were compared with 18 photoemission values from three groups, mostly of simple oxides on GaN. A change of insulator within one group's values was 0.63 eV off, against 1.03 eV for predicting no change, but among the metal oxides alone it was hardly better than predicting no change. Barriers for electrons failed the same check (1.6 eV off, no better than no change), and oxynitrides, the interface's own dipole and the other properties are unchecked.", "properties": {"barrier for holes": {"bar": "missed, with an error in a change of 0.63 eV, where 0.5 was allowed and predicting no change gives 1.03", "least_change_taken_as_resolved": "0.65 eV"}}, "failed": {"barrier for electrons": "an error in a change of 1.63 eV, against a bar of 0.50 and 1.60 for predicting no change"}}, "known_limit": "Against 12 measured cases on GaN and SiC, ten of this method's conduction edges were within about 0.8 eV, as often high as low. MgO's was about 3 eV too low, and that of an oxide of Al and Ti 1.5 eV too high. So a change in the barrier for electrons between insulators was no better than predicting none.", "caveats": ["By our own rule, a cell is partly crystallised if its cations' strongest Bragg peak is over half a perfect crystal's. Glassy ones have 0.15 to 0.4 of it, and some lie between.", "The hybrid's gaps of these glasses can miss those of real films by about 2 eV either way. Silica's is 9.9 eV against a measured 8.9 (Afanas'ev and Stesmans, 2000), and MgO's barriers on GaN are 2.3 eV for holes and 0.1 for electrons, against a measured 1.2 and 2.8 (Supardan and colleagues, 2019)."], "against_photoemission": "This very pair wasn't compared. In the check's HfO₂ on GaN, the barrier for holes is 0.31 eV above the median of 2 series of measurements (whose values span 1.3 eV). Nitrogen moves the valence edge, and this design may miss by another amount.", "quench_ps": 13.8, "partly_crystallised": false, "strongest_bragg_peak_of_the_cations": 0.191, "barriers_ev": {"electrons": 0.803, "holes": 0.751}, "r2scan_gap_at_one_k_point_ev": 2.419, "largest_force_left_ev_angstrom": 0.107, "structure_from_learned_potential": {"lattice_angstrom": [[9.567, 5.524, 0.0], [-9.567, 5.524, 0.0], [0.0, 0.0, 44.316]], "sites_fractional": [["Ga", 0.9923, 0.4977, 0.6342], ["Ga", 0.164, 0.833, 0.6352], ["Ga", 0.995, 0.9976, 0.6327], ["Ga", 0.1583, 0.3312, 0.6341], ["Ga", 0.3294, 0.6703, 0.6304], ["Ga", 0.3315, 0.1685, 0.6336], ["Ga", 0.4973, 0.5019, 0.6309], ["Ga", 0.665, 0.8391, 0.6358], ["Ga", 0.495, 0.999, 0.636], ["Ga", 0.6634, 0.3366, 0.6303], ["Ga", 0.8297, 0.6641, 0.6284], ["Ga", 0.8295, 0.1667, 0.632], ["N", 0.1588, 0.6653, 0.6191], ["N", 0.3293, 0.9984, 0.6197], ["N", 0.1629, 0.1672, 0.6199], ["N", 0.3272, 0.4986, 0.6193], ["N", 0.4988, 0.8367, 0.6188], ["N", 0.4953, 0.3355, 0.6171], ["N", 0.6633, 0.6719, 0.6186], ["N", 0.8308, 0.0005, 0.6184], ["N", 0.6604, 0.1654, 0.6192], ["N", 0.831, 0.4979, 0.6166], ["N", 0.9998, 0.8327, 0.6181], ["N", 0.9965, 0.3336, 0.6184], ["Ga", 0.1646, 0.6667, 0.5748], ["Ga", 0.3331, 0.9993, 0.5754], ["Ga", 0.1664, 0.1669, 0.5752], ["Ga", 0.332, 0.4993, 0.5745], ["Ga", 0.501, 0.8349, 0.5749], ["Ga", 0.499, 0.3332, 0.5738], ["Ga", 0.6658, 0.6683, 0.5743], ["Ga", 0.8328, 0.9996, 0.5747], ["Ga", 0.6653, 0.1656, 0.5748], ["Ga", 0.8337, 0.4991, 0.5734], ["Ga", 0.0016, 0.8341, 0.5743], ["Ga", 0.9998, 0.3336, 0.5746], ["N", 0.0, 0.5, 0.5601], ["N", 0.1667, 0.8333, 0.5601], ["N", 0.0, 0.0, 0.5601], ["N", 0.1667, 0.3333, 0.5601], ["N", 0.3333, 0.6667, 0.5601], ["N", 0.3333, 0.1667, 0.5601], ["N", 0.5, 0.5, 0.5601], ["N", 0.6667, 0.8333, 0.5601], ["N", 0.5, 0.0, 0.5601], ["N", 0.6667, 0.3333, 0.5601], ["N", 0.8333, 0.6667, 0.5601], ["N", 0.8333, 0.1667, 0.5601], ["Ga", 0.0, 0.5, 0.5159], ["Ga", 0.1667, 0.8333, 0.5159], ["Ga", 0.0, 0.0, 0.5159], ["Ga", 0.1667, 0.3333, 0.5159], ["Ga", 0.3333, 0.6667, 0.5159], ["Ga", 0.3333, 0.1667, 0.5159], ["Ga", 0.5, 0.5, 0.5159], ["Ga", 0.6667, 0.8333, 0.5159], ["Ga", 0.5, 0.0, 0.5159], ["Ga", 0.6667, 0.3333, 0.5159], ["Ga", 0.8333, 0.6667, 0.5159], ["Ga", 0.8333, 0.1667, 0.5159], ["N", 0.1667, 0.6667, 0.5015], ["N", 0.3333, 1.0, 0.5015], ["N", 0.1667, 0.1667, 0.5015], ["N", 0.3333, 0.5, 0.5015], ["N", 0.5, 0.8333, 0.5015], ["N", 0.5, 0.3333, 0.5015], ["N", 0.6667, 0.6667, 0.5015], ["N", 0.8333, 1.0, 0.5015], ["N", 0.6667, 0.1667, 0.5015], ["N", 0.8333, 0.5, 0.5015], ["N", 0.0, 0.8333, 0.5015], ["N", 1.0, 0.3333, 0.5015], ["Ga", 0.1667, 0.6667, 0.4573], ["Ga", 0.3333, 1.0, 0.4573], ["Ga", 0.1667, 0.1667, 0.4573], ["Ga", 0.3333, 0.5, 0.4573], ["Ga", 0.5, 0.8333, 0.4573], ["Ga", 0.5, 0.3333, 0.4573], ["Ga", 0.6667, 0.6667, 0.4573], ["Ga", 0.8333, 1.0, 0.4573], ["Ga", 0.6667, 0.1667, 0.4573], ["Ga", 0.8333, 0.5, 0.4573], ["Ga", 0.0, 0.8333, 0.4573], ["Ga", 1.0, 0.3333, 0.4573], ["N", 0.0, 0.5, 0.4429], ["N", 0.1667, 0.8333, 0.4429], ["N", 0.0, 0.0, 0.4429], ["N", 0.1667, 0.3333, 0.4429], ["N", 0.3333, 0.6667, 0.4429], ["N", 0.3333, 0.1667, 0.4429], ["N", 0.5, 0.5, 0.4429], ["N", 0.6667, 0.8333, 0.4429], ["N", 0.5, 0.0, 0.4429], ["N", 0.6667, 0.3333, 0.4429], ["N", 0.8333, 0.6667, 0.4429], ["N", 0.8333, 0.1667, 0.4429], ["Ga", 0.0, 0.5, 0.3987], ["Ga", 0.1667, 0.8333, 0.3987], ["Ga", 0.0, 0.0, 0.3987], ["Ga", 0.1667, 0.3333, 0.3987], ["Ga", 0.3333, 0.6667, 0.3987], ["Ga", 0.3333, 0.1667, 0.3987], ["Ga", 0.5, 0.5, 0.3987], ["Ga", 0.6667, 0.8333, 0.3987], ["Ga", 0.5, 0.0, 0.3987], ["Ga", 0.6667, 0.3333, 0.3987], ["Ga", 0.8333, 0.6667, 0.3987], ["Ga", 0.8333, 0.1667, 0.3987], ["N", 0.1667, 0.6667, 0.3843], ["N", 0.3333, 1.0, 0.3843], ["N", 0.1667, 0.1667, 0.3843], ["N", 0.3333, 0.5, 0.3843], ["N", 0.5, 0.8333, 0.3843], ["N", 0.5, 0.3333, 0.3843], ["N", 0.6667, 0.6667, 0.3843], ["N", 0.8333, 1.0, 0.3843], ["N", 0.6667, 0.1667, 0.3843], ["N", 0.8333, 0.5, 0.3843], ["N", 0.0, 0.8333, 0.3843], ["N", 1.0, 0.3333, 0.3843], ["H", 0.3333, 1.0, 0.3612], ["H", 0.1667, 0.1667, 0.3612], ["H", 0.3333, 0.5, 0.3612], ["H", 0.5, 0.8333, 0.3612], ["H", 0.6667, 0.6667, 0.3612], ["H", 0.6667, 0.1667, 0.3612], ["H", 0.8333, 0.5, 0.3612], ["H", 0.0, 0.8333, 0.3612], ["H", 1.0, 0.3333, 0.3612], ["Ga", 0.0005, 0.4985, 0.9979], ["Ga", 0.1675, 0.8312, 0.0011], ["Ga", 0.0025, 0.001, 0.0015], ["Ga", 0.1697, 0.3356, 0.0004], ["Ga", 0.3386, 0.6673, 0.9965], ["Ga", 0.3344, 0.1689, 0.0028], ["Ga", 0.5008, 0.5, 0.9999], ["Ga", 0.6681, 0.8342, 0.0021], ["Ga", 0.4969, 0.9981, 0.0037], ["Ga", 0.6637, 0.3286, 0.9987], ["Ga", 0.8374, 0.6712, 0.0006], ["Ga", 0.8365, 0.1655, 0.9991], ["N", 0.1696, 0.6632, 0.0134], ["N", 0.33, 0.9989, 0.0162], ["N", 0.1671, 0.1694, 0.0153], ["N", 0.3353, 0.5018, 0.0138], ["N", 0.4991, 0.8307, 0.0151], ["N", 0.5047, 0.3374, 0.015], ["N", 0.6675, 0.6659, 0.0147], ["N", 0.8352, 0.0007, 0.0148], ["N", 0.6695, 0.1653, 0.0144], ["N", 0.8331, 0.499, 0.0123], ["N", 0.0028, 0.8351, 0.0155], ["N", 0.0012, 0.3338, 0.0138], ["Ga", 0.1675, 0.6656, 0.0578], ["Ga", 0.3322, 0.9994, 0.0596], ["Ga", 0.1666, 0.1673, 0.0591], ["Ga", 0.3338, 0.5009, 0.0581], ["Ga", 0.499, 0.8317, 0.0589], ["Ga", 0.5016, 0.3347, 0.0588], ["Ga", 0.6667, 0.6661, 0.0587], ["Ga", 0.8337, 0.0006, 0.0588], ["Ga", 0.6679, 0.1672, 0.0586], ["Ga", 0.8335, 0.4997, 0.0576], ["Ga", 0.0005, 0.8336, 0.0591], ["Ga", 0.0003, 0.3337, 0.0581], ["N", 0.0, 0.5, 0.073], ["N", 0.1667, 0.8333, 0.073], ["N", 0.0, 0.0, 0.073], ["N", 0.1667, 0.3333, 0.073], ["N", 0.3333, 0.6667, 0.073], ["N", 0.3333, 0.1667, 0.073], ["N", 0.5, 0.5, 0.073], ["N", 0.6667, 0.8333, 0.073], ["N", 0.5, 0.0, 0.073], ["N", 0.6667, 0.3333, 0.073], ["N", 0.8333, 0.6667, 0.073], ["N", 0.8333, 0.1667, 0.073], ["Ga", 0.0, 0.5, 0.1172], ["Ga", 0.1667, 0.8333, 0.1172], ["Ga", 0.0, 0.0, 0.1172], ["Ga", 0.1667, 0.3333, 0.1172], ["Ga", 0.3333, 0.6667, 0.1172], ["Ga", 0.3333, 0.1667, 0.1172], ["Ga", 0.5, 0.5, 0.1172], ["Ga", 0.6667, 0.8333, 0.1172], ["Ga", 0.5, 0.0, 0.1172], ["Ga", 0.6667, 0.3333, 0.1172], ["Ga", 0.8333, 0.6667, 0.1172], ["Ga", 0.8333, 0.1667, 0.1172], ["N", 0.1667, 0.6667, 0.1317], ["N", 0.3333, 1.0, 0.1317], ["N", 0.1667, 0.1667, 0.1317], ["N", 0.3333, 0.5, 0.1317], ["N", 0.5, 0.8333, 0.1317], ["N", 0.5, 0.3333, 0.1317], ["N", 0.6667, 0.6667, 0.1317], ["N", 0.8333, 1.0, 0.1317], ["N", 0.6667, 0.1667, 0.1317], ["N", 0.8333, 0.5, 0.1317], ["N", 0.0, 0.8333, 0.1317], ["N", 1.0, 0.3333, 0.1317], ["Ga", 0.1667, 0.6667, 0.1758], ["Ga", 0.3333, 1.0, 0.1758], ["Ga", 0.1667, 0.1667, 0.1758], ["Ga", 0.3333, 0.5, 0.1758], ["Ga", 0.5, 0.8333, 0.1758], ["Ga", 0.5, 0.3333, 0.1758], ["Ga", 0.6667, 0.6667, 0.1758], ["Ga", 0.8333, 1.0, 0.1758], ["Ga", 0.6667, 0.1667, 0.1758], ["Ga", 0.8333, 0.5, 0.1758], ["Ga", 0.0, 0.8333, 0.1758], ["Ga", 1.0, 0.3333, 0.1758], ["N", 0.0, 0.5, 0.1903], ["N", 0.1667, 0.8333, 0.1903], ["N", 0.0, 0.0, 0.1903], ["N", 0.1667, 0.3333, 0.1903], ["N", 0.3333, 0.6667, 0.1903], ["N", 0.3333, 0.1667, 0.1903], ["N", 0.5, 0.5, 0.1903], ["N", 0.6667, 0.8333, 0.1903], ["N", 0.5, 0.0, 0.1903], ["N", 0.6667, 0.3333, 0.1903], ["N", 0.8333, 0.6667, 0.1903], ["N", 0.8333, 0.1667, 0.1903], ["Ga", 0.0, 0.5, 0.2344], ["Ga", 0.1667, 0.8333, 0.2344], ["Ga", 0.0, 0.0, 0.2344], ["Ga", 0.1667, 0.3333, 0.2344], ["Ga", 0.3333, 0.6667, 0.2344], ["Ga", 0.3333, 0.1667, 0.2344], ["Ga", 0.5, 0.5, 0.2344], ["Ga", 0.6667, 0.8333, 0.2344], ["Ga", 0.5, 0.0, 0.2344], ["Ga", 0.6667, 0.3333, 0.2344], ["Ga", 0.8333, 0.6667, 0.2344], ["Ga", 0.8333, 0.1667, 0.2344], ["N", 0.1667, 0.6667, 0.2489], ["N", 0.3333, 1.0, 0.2489], ["N", 0.1667, 0.1667, 0.2489], ["N", 0.3333, 0.5, 0.2489], ["N", 0.5, 0.8333, 0.2489], ["N", 0.5, 0.3333, 0.2489], ["N", 0.6667, 0.6667, 0.2489], ["N", 0.8333, 1.0, 0.2489], ["N", 0.6667, 0.1667, 0.2489], ["N", 0.8333, 0.5, 0.2489], ["N", 0.0, 0.8333, 0.2489], ["N", 1.0, 0.3333, 0.2489], ["H", 0.3333, 1.0, 0.2719], ["H", 0.1667, 0.1667, 0.2719], ["H", 0.3333, 0.5, 0.2719], ["H", 0.5, 0.8333, 0.2719], ["H", 0.6667, 0.6667, 0.2719], ["H", 0.6667, 0.1667, 0.2719], ["H", 0.8333, 0.5, 0.2719], ["H", 0.0, 0.8333, 0.2719], ["H", 1.0, 0.3333, 0.2719], ["O", 0.8648, 0.1756, 0.9571], ["Hf", 0.7047, 0.2402, 0.8268], ["Hf", 0.4104, 0.3059, 0.7569], ["O", 0.183, 0.338, 0.9574], ["Ti", 0.8991, 0.9945, 0.7545], ["O", 0.9604, 0.0605, 0.7942], ["Hf", 0.6722, 0.6834, 0.9352], ["N", 0.9841, 0.8882, 0.7393], ["O", 0.3255, 0.6767, 0.672], ["O", 0.7459, 0.6668, 0.7183], ["O", 0.3793, 0.8542, 0.902], ["O", 0.7066, 0.2223, 0.7192], ["O", 0.5509, 0.0235, 0.8329], ["Hf", 0.6865, 0.0248, 0.703], ["Ti", 0.4142, 0.8933, 0.8602], ["O", 0.6194, 0.0941, 0.916], ["O", 0.6472, 0.3605, 0.6714], ["O", 0.3588, 0.1863, 0.9627], ["Hf", 0.2284, 0.1169, 0.8841], ["O", 0.6969, 0.1654, 0.7838], ["O", 0.1624, 0.524, 0.7195], ["Ti", 0.1981, 0.9137, 0.8298], ["N", 0.013, 0.7825, 0.8458], ["Hf", 0.4368, 0.114, 0.935], ["O", 0.2005, 0.1567, 0.7668], ["N", 0.9116, 0.5958, 0.7563], ["O", 0.9433, 0.3839, 0.7462], ["O", 0.1522, 0.8202, 0.6786], ["O", 0.7291, 0.84, 0.76], ["Hf", 0.5162, 0.8684, 0.9332], ["O", 0.3788, 0.3343, 0.8029], ["O", 0.8171, 0.7037, 0.802], ["Hf", 0.9283, 0.8986, 0.8246], ["O", 0.6063, 0.5537, 0.7698], ["N", 0.7595, 0.4173, 0.8977], ["O", 0.5002, 0.5816, 0.8271], ["O", 0.3377, 0.99, 0.7908], ["Ti", 0.5955, 0.3945, 0.8824], ["O", 0.1486, 0.35, 0.6771], ["Hf", 0.7823, 0.2732, 0.9279], ["O", 0.4399, 0.2382, 0.8995], ["N", 0.493, 0.0011, 0.68], ["Hf", 0.3498, 0.82, 0.7043], ["O", 0.5693, 0.3059, 0.845], ["O", 0.1963, 0.5236, 0.9026], ["O", 0.4372, 0.7029, 0.7216], ["O", 0.7703, 0.865, 0.8486], ["O", 0.5021, 0.5184, 0.6742], ["O", 0.3601, 0.1822, 0.6738], ["Hf", 0.1951, 0.9634, 0.7566], ["O", 0.8324, 0.1717, 0.6737], ["Ti", 0.6532, 0.5141, 0.6923], ["Hf", 0.3247, 0.6194, 0.8182], ["Hf", 0.3228, 0.5141, 0.6974], ["O", 0.6988, 0.5674, 0.8561], ["Ti", 0.079, 0.5785, 0.7509], ["O", 0.4622, 0.9764, 0.9627], ["O", 0.4759, 0.7886, 0.7911], ["O", 0.139, 0.8009, 0.96], ["O", 0.8685, 0.2512, 0.8453], ["O", 0.5034, 0.5216, 0.9573], ["O", 0.0007, 0.5396, 0.853], ["O", 0.002, 0.4912, 0.9554], ["Hf", 0.509, 0.187, 0.6981], ["O", 0.1768, 0.4009, 0.8339], ["O", 0.6059, 0.7865, 0.9058], ["O", 0.0799, 0.8597, 0.7932], ["Hf", 0.97, 0.3352, 0.7015], ["Hf", 0.6023, 0.4672, 0.8126], ["Ti", 0.8162, 0.699, 0.7575], ["Hf", 0.9643, 0.6258, 0.8089], ["Hf", 0.3308, 0.4744, 0.9268], ["O", 0.3204, 0.0058, 0.8615], ["O", 0.2057, 0.7922, 0.7377], ["Hf", 0.7443, 0.3525, 0.7572], ["O", 0.5179, 0.9518, 0.7375], ["N", 0.3479, 0.6701, 0.9523], ["Hf", 0.5101, 0.9814, 0.7829], ["O", 0.5224, 0.5267, 0.8996], ["O", 0.5602, 0.297, 0.7806], ["O", 0.3243, 0.5322, 0.7798], ["O", 0.8432, 0.714, 0.9598], ["O", 0.9795, 0.9585, 0.6732], ["N", 0.7906, 0.437, 0.8065], ["O", 0.3725, 0.1215, 0.7342], ["Hf", 0.039, 0.391, 0.8662], ["O", 0.9487, 0.2687, 0.904], ["O", 0.6498, 0.285, 0.9577], ["Hf", 0.1724, 0.2273, 0.8087], ["Hf", 0.9694, 0.8073, 0.6947], ["O", 0.0545, 0.7123, 0.9074], ["Hf", 0.1606, 0.6469, 0.9338], ["Hf", 0.6057, 0.6982, 0.8641], ["O", 0.4471, 0.7401, 0.8558], ["Hf", 0.0231, 0.8623, 0.9317], ["O", 0.833, 0.7398, 0.9043], ["O", 0.2338, 0.9986, 0.9182], ["O", 0.6594, 0.8333, 0.9601], ["O", 0.269, 0.7834, 0.8333], ["O", 0.2181, 0.2868, 0.9028], ["O", 0.0139, 0.0131, 0.9596], ["Hf", 0.8975, 0.6236, 0.8786], ["O", 0.3894, 0.4469, 0.7315], ["O", 0.6693, 0.8763, 0.6763], ["N", 0.143, 0.0771, 0.8384], ["O", 0.1244, 0.5996, 0.7909], ["Hf", 0.5021, 0.6595, 0.7599], ["O", 0.8772, 0.1034, 0.7276], ["O", 0.8227, 0.6405, 0.67], ["Hf", 0.0317, 0.176, 0.9312], ["O", 0.5993, 0.3827, 0.7255], ["O", 0.9598, 0.4654, 0.6749], ["O", 0.0292, 0.0252, 0.903]]}, "structure_after_r2scan": {"lattice_angstrom": [[9.567, 5.524, 0.0], [-9.567, 5.524, 0.0], [0.0, 0.0, 44.316]], "sites_fractional": [["Ga", 0.9928, 0.497, 0.6343], ["Ga", 0.1639, 0.8323, 0.635], ["Ga", 0.9953, 0.9969, 0.6331], ["Ga", 0.1588, 0.3308, 0.6344], ["Ga", 0.33, 0.67, 0.6306], ["Ga", 0.3324, 0.1678, 0.6335], ["Ga", 0.4976, 0.5013, 0.6309], ["Ga", 0.6652, 0.8385, 0.6357], ["Ga", 0.4954, 0.9987, 0.636], ["Ga", 0.6639, 0.3364, 0.6304], ["Ga", 0.8302, 0.6639, 0.6287], ["Ga", 0.8304, 0.1664, 0.632], ["N", 0.1593, 0.6647, 0.6191], ["N", 0.3295, 0.9977, 0.6195], ["N", 0.1632, 0.1666, 0.6201], ["N", 0.3276, 0.4984, 0.6193], ["N", 0.4992, 0.8362, 0.6188], ["N", 0.496, 0.3354, 0.617], ["N", 0.6639, 0.6713, 0.6187], ["N", 0.8315, 0.0, 0.6185], ["N", 0.6614, 0.1657, 0.6192], ["N", 0.8317, 0.498, 0.6167], ["N", 0.9996, 0.8323, 0.6181], ["N", 0.9973, 0.3334, 0.6185], ["Ga", 0.1646, 0.6666, 0.5749], ["Ga", 0.3331, 0.9992, 0.5754], ["Ga", 0.1663, 0.1669, 0.5753], ["Ga", 0.3319, 0.4992, 0.5746], ["Ga", 0.5011, 0.835, 0.575], ["Ga", 0.4991, 0.3332, 0.5738], ["Ga", 0.666, 0.6683, 0.5744], ["Ga", 0.8329, 0.9995, 0.5748], ["Ga", 0.6653, 0.1656, 0.5749], ["Ga", 0.8338, 0.4993, 0.5735], ["Ga", 0.0014, 0.834, 0.5744], ["Ga", 0.9999, 0.3336, 0.5747], ["N", 0.0, 0.5, 0.5601], ["N", 0.1667, 0.8333, 0.5601], ["N", 0.0, 0.0, 0.5601], ["N", 0.1667, 0.3333, 0.5601], ["N", 0.3333, 0.6667, 0.5601], ["N", 0.3333, 0.1667, 0.5601], ["N", 0.5, 0.5, 0.5601], ["N", 0.6667, 0.8333, 0.5601], ["N", 0.5, 0.0, 0.5601], ["N", 0.6667, 0.3333, 0.5601], ["N", 0.8333, 0.6667, 0.5601], ["N", 0.8333, 0.1667, 0.5601], ["Ga", 0.0, 0.5, 0.5159], ["Ga", 0.1667, 0.8333, 0.5159], ["Ga", 0.0, 0.0, 0.5159], ["Ga", 0.1667, 0.3333, 0.5159], ["Ga", 0.3333, 0.6667, 0.5159], ["Ga", 0.3333, 0.1667, 0.5159], ["Ga", 0.5, 0.5, 0.5159], ["Ga", 0.6667, 0.8333, 0.5159], ["Ga", 0.5, 0.0, 0.5159], ["Ga", 0.6667, 0.3333, 0.5159], ["Ga", 0.8333, 0.6667, 0.5159], ["Ga", 0.8333, 0.1667, 0.5159], ["N", 0.1667, 0.6667, 0.5015], ["N", 0.3333, 1.0, 0.5015], ["N", 0.1667, 0.1667, 0.5015], ["N", 0.3333, 0.5, 0.5015], ["N", 0.5, 0.8333, 0.5015], ["N", 0.5, 0.3333, 0.5015], ["N", 0.6667, 0.6667, 0.5015], ["N", 0.8333, 1.0, 0.5015], ["N", 0.6667, 0.1667, 0.5015], ["N", 0.8333, 0.5, 0.5015], ["N", 0.0, 0.8333, 0.5015], ["N", 1.0, 0.3333, 0.5015], ["Ga", 0.1667, 0.6667, 0.4573], ["Ga", 0.3333, 1.0, 0.4573], ["Ga", 0.1667, 0.1667, 0.4573], ["Ga", 0.3333, 0.5, 0.4573], ["Ga", 0.5, 0.8333, 0.4573], ["Ga", 0.5, 0.3333, 0.4573], ["Ga", 0.6667, 0.6667, 0.4573], ["Ga", 0.8333, 1.0, 0.4573], ["Ga", 0.6667, 0.1667, 0.4573], ["Ga", 0.8333, 0.5, 0.4573], ["Ga", 0.0, 0.8333, 0.4573], ["Ga", 1.0, 0.3333, 0.4573], ["N", 0.0, 0.5, 0.4429], ["N", 0.1667, 0.8333, 0.4429], ["N", 0.0, 0.0, 0.4429], ["N", 0.1667, 0.3333, 0.4429], ["N", 0.3333, 0.6667, 0.4429], ["N", 0.3333, 0.1667, 0.4429], ["N", 0.5, 0.5, 0.4429], ["N", 0.6667, 0.8333, 0.4429], ["N", 0.5, 0.0, 0.4429], ["N", 0.6667, 0.3333, 0.4429], ["N", 0.8333, 0.6667, 0.4429], ["N", 0.8333, 0.1667, 0.4429], ["Ga", 0.0, 0.5, 0.3987], ["Ga", 0.1667, 0.8333, 0.3987], ["Ga", 0.0, 0.0, 0.3987], ["Ga", 0.1667, 0.3333, 0.3987], ["Ga", 0.3333, 0.6667, 0.3987], ["Ga", 0.3333, 0.1667, 0.3987], ["Ga", 0.5, 0.5, 0.3987], ["Ga", 0.6667, 0.8333, 0.3987], ["Ga", 0.5, 0.0, 0.3987], ["Ga", 0.6667, 0.3333, 0.3987], ["Ga", 0.8333, 0.6667, 0.3987], ["Ga", 0.8333, 0.1667, 0.3987], ["N", 0.1667, 0.6667, 0.3843], ["N", 0.3333, 1.0, 0.3843], ["N", 0.1667, 0.1667, 0.3843], ["N", 0.3333, 0.5, 0.3843], ["N", 0.5, 0.8333, 0.3843], ["N", 0.5, 0.3333, 0.3843], ["N", 0.6667, 0.6667, 0.3843], ["N", 0.8333, 1.0, 0.3843], ["N", 0.6667, 0.1667, 0.3843], ["N", 0.8333, 0.5, 0.3843], ["N", 0.0, 0.8333, 0.3843], ["N", 1.0, 0.3333, 0.3843], ["H", 0.3333, 1.0, 0.3612], ["H", 0.1667, 0.1667, 0.3612], ["H", 0.3333, 0.5, 0.3612], ["H", 0.5, 0.8333, 0.3612], ["H", 0.6667, 0.6667, 0.3612], ["H", 0.6667, 0.1667, 0.3612], ["H", 0.8333, 0.5, 0.3612], ["H", 0.0, 0.8333, 0.3612], ["H", 1.0, 0.3333, 0.3612], ["Ga", 0.0023, 0.4994, 0.9977], ["Ga", 0.1687, 0.8316, 0.001], ["Ga", 0.0038, 0.0014, 0.0014], ["Ga", 0.1707, 0.336, 0.0002], ["Ga", 0.34, 0.6677, 0.9964], ["Ga", 0.3358, 0.1698, 0.0027], ["Ga", 0.5023, 0.5007, 0.9999], ["Ga", 0.6692, 0.8347, 0.0019], ["Ga", 0.4979, 0.9984, 0.0034], ["Ga", 0.6655, 0.329, 0.9986], ["Ga", 0.8385, 0.6719, 0.0006], ["Ga", 0.8382, 0.1661, 0.9992], ["N", 0.1708, 0.6638, 0.0134], ["N", 0.3315, 0.9997, 0.0161], ["N", 0.1683, 0.17, 0.0153], ["N", 0.3365, 0.5019, 0.0139], ["N", 0.5005, 0.8314, 0.015], ["N", 0.5065, 0.3379, 0.015], ["N", 0.6688, 0.6668, 0.0148], ["N", 0.8365, 0.0009, 0.0148], ["N", 0.6706, 0.1654, 0.0143], ["N", 0.8348, 0.4997, 0.0123], ["N", 0.0041, 0.8356, 0.0155], ["N", 0.0027, 0.3346, 0.0138], ["Ga", 0.1675, 0.6656, 0.0577], ["Ga", 0.3323, 0.9995, 0.0594], ["Ga", 0.1667, 0.1674, 0.059], ["Ga", 0.3338, 0.5009, 0.058], ["Ga", 0.4991, 0.8318, 0.0587], ["Ga", 0.5018, 0.3349, 0.0587], ["Ga", 0.6668, 0.6663, 0.0586], ["Ga", 0.8337, 0.0006, 0.0587], ["Ga", 0.6679, 0.167, 0.0584], ["Ga", 0.8337, 0.4997, 0.0575], ["Ga", 0.0007, 0.8337, 0.059], ["Ga", 0.0005, 0.3339, 0.058], ["N", 0.0, 0.5, 0.073], ["N", 0.1667, 0.8333, 0.073], ["N", 0.0, 0.0, 0.073], ["N", 0.1667, 0.3333, 0.073], ["N", 0.3333, 0.6667, 0.073], ["N", 0.3333, 0.1667, 0.073], ["N", 0.5, 0.5, 0.073], ["N", 0.6667, 0.8333, 0.073], ["N", 0.5, 0.0, 0.073], ["N", 0.6667, 0.3333, 0.073], ["N", 0.8333, 0.6667, 0.073], ["N", 0.8333, 0.1667, 0.073], ["Ga", 0.0, 0.5, 0.1172], ["Ga", 0.1667, 0.8333, 0.1172], ["Ga", 0.0, 0.0, 0.1172], ["Ga", 0.1667, 0.3333, 0.1172], ["Ga", 0.3333, 0.6667, 0.1172], ["Ga", 0.3333, 0.1667, 0.1172], ["Ga", 0.5, 0.5, 0.1172], ["Ga", 0.6667, 0.8333, 0.1172], ["Ga", 0.5, 0.0, 0.1172], ["Ga", 0.6667, 0.3333, 0.1172], ["Ga", 0.8333, 0.6667, 0.1172], ["Ga", 0.8333, 0.1667, 0.1172], ["N", 0.1667, 0.6667, 0.1317], ["N", 0.3333, 1.0, 0.1317], ["N", 0.1667, 0.1667, 0.1317], ["N", 0.3333, 0.5, 0.1317], ["N", 0.5, 0.8333, 0.1317], ["N", 0.5, 0.3333, 0.1317], ["N", 0.6667, 0.6667, 0.1317], ["N", 0.8333, 1.0, 0.1317], ["N", 0.6667, 0.1667, 0.1317], ["N", 0.8333, 0.5, 0.1317], ["N", 0.0, 0.8333, 0.1317], ["N", 1.0, 0.3333, 0.1317], ["Ga", 0.1667, 0.6667, 0.1758], ["Ga", 0.3333, 1.0, 0.1758], ["Ga", 0.1667, 0.1667, 0.1758], ["Ga", 0.3333, 0.5, 0.1758], ["Ga", 0.5, 0.8333, 0.1758], ["Ga", 0.5, 0.3333, 0.1758], ["Ga", 0.6667, 0.6667, 0.1758], ["Ga", 0.8333, 1.0, 0.1758], ["Ga", 0.6667, 0.1667, 0.1758], ["Ga", 0.8333, 0.5, 0.1758], ["Ga", 0.0, 0.8333, 0.1758], ["Ga", 1.0, 0.3333, 0.1758], ["N", 0.0, 0.5, 0.1903], ["N", 0.1667, 0.8333, 0.1903], ["N", 0.0, 0.0, 0.1903], ["N", 0.1667, 0.3333, 0.1903], ["N", 0.3333, 0.6667, 0.1903], ["N", 0.3333, 0.1667, 0.1903], ["N", 0.5, 0.5, 0.1903], ["N", 0.6667, 0.8333, 0.1903], ["N", 0.5, 0.0, 0.1903], ["N", 0.6667, 0.3333, 0.1903], ["N", 0.8333, 0.6667, 0.1903], ["N", 0.8333, 0.1667, 0.1903], ["Ga", 0.0, 0.5, 0.2344], ["Ga", 0.1667, 0.8333, 0.2344], ["Ga", 0.0, 0.0, 0.2344], ["Ga", 0.1667, 0.3333, 0.2344], ["Ga", 0.3333, 0.6667, 0.2344], ["Ga", 0.3333, 0.1667, 0.2344], ["Ga", 0.5, 0.5, 0.2344], ["Ga", 0.6667, 0.8333, 0.2344], ["Ga", 0.5, 0.0, 0.2344], ["Ga", 0.6667, 0.3333, 0.2344], ["Ga", 0.8333, 0.6667, 0.2344], ["Ga", 0.8333, 0.1667, 0.2344], ["N", 0.1667, 0.6667, 0.2489], ["N", 0.3333, 1.0, 0.2489], ["N", 0.1667, 0.1667, 0.2489], ["N", 0.3333, 0.5, 0.2489], ["N", 0.5, 0.8333, 0.2489], ["N", 0.5, 0.3333, 0.2489], ["N", 0.6667, 0.6667, 0.2489], ["N", 0.8333, 1.0, 0.2489], ["N", 0.6667, 0.1667, 0.2489], ["N", 0.8333, 0.5, 0.2489], ["N", 0.0, 0.8333, 0.2489], ["N", 1.0, 0.3333, 0.2489], ["H", 0.3333, 1.0, 0.2719], ["H", 0.1667, 0.1667, 0.2719], ["H", 0.3333, 0.5, 0.2719], ["H", 0.5, 0.8333, 0.2719], ["H", 0.6667, 0.6667, 0.2719], ["H", 0.6667, 0.1667, 0.2719], ["H", 0.8333, 0.5, 0.2719], ["H", 0.0, 0.8333, 0.2719], ["H", 1.0, 0.3333, 0.2719], ["O", 0.8682, 0.1758, 0.9574], ["Hf", 0.7081, 0.2377, 0.8266], ["Hf", 0.4155, 0.3084, 0.7571], ["O", 0.1846, 0.338, 0.9574], ["Ti", 0.9002, 0.9925, 0.7546], ["O", 0.9648, 0.0602, 0.7941], ["Hf", 0.6737, 0.6829, 0.9351], ["N", 0.9847, 0.8858, 0.7398], ["O", 0.3279, 0.6771, 0.6721], ["O", 0.7443, 0.6661, 0.7185], ["O", 0.3788, 0.8481, 0.902], ["O", 0.7128, 0.224, 0.7184], ["O", 0.553, 0.0215, 0.8324], ["Hf", 0.6893, 0.0236, 0.703], ["Ti", 0.4148, 0.89, 0.8601], ["O", 0.6232, 0.0921, 0.9162], ["O", 0.6486, 0.3614, 0.6713], ["O", 0.36, 0.1875, 0.9627], ["Hf", 0.2321, 0.1157, 0.884], ["O", 0.7008, 0.164, 0.7835], ["O", 0.1623, 0.5211, 0.7194], ["Ti", 0.201, 0.9143, 0.8297], ["N", 0.0169, 0.7824, 0.8455], ["Hf", 0.4394, 0.1158, 0.9351], ["O", 0.2054, 0.1588, 0.7666], ["N", 0.9144, 0.5964, 0.7555], ["O", 0.9461, 0.3834, 0.7467], ["O", 0.1521, 0.8193, 0.6779], ["O", 0.7303, 0.8386, 0.7603], ["Hf", 0.5206, 0.87, 0.9327], ["O", 0.3825, 0.332, 0.8034], ["O", 0.823, 0.7037, 0.8015], ["Hf", 0.9323, 0.8986, 0.8242], ["O", 0.6066, 0.5493, 0.7703], ["N", 0.7637, 0.4155, 0.8974], ["O", 0.5045, 0.5798, 0.8271], ["O", 0.3422, 0.9881, 0.7901], ["Ti", 0.6001, 0.3931, 0.8824], ["O", 0.15, 0.3492, 0.6771], ["Hf", 0.7862, 0.2716, 0.928], ["O", 0.4437, 0.2374, 0.8994], ["N", 0.4958, 0.0015, 0.6798], ["Hf", 0.3523, 0.8205, 0.7045], ["O", 0.5729, 0.3023, 0.845], ["O", 0.1967, 0.5216, 0.9028], ["O", 0.4349, 0.7019, 0.7223], ["O", 0.772, 0.8617, 0.8479], ["O", 0.5022, 0.5179, 0.6739], ["O", 0.3635, 0.1818, 0.6735], ["Hf", 0.1997, 0.9666, 0.7569], ["O", 0.8348, 0.1698, 0.6735], ["Ti", 0.6531, 0.5139, 0.6926], ["Hf", 0.3275, 0.6176, 0.8182], ["Hf", 0.3234, 0.5143, 0.6976], ["O", 0.7023, 0.565, 0.8562], ["Ti", 0.0811, 0.5801, 0.7503], ["O", 0.4633, 0.976, 0.9625], ["O", 0.4752, 0.7845, 0.7904], ["O", 0.1407, 0.8005, 0.9601], ["O", 0.8724, 0.2508, 0.8452], ["O", 0.5059, 0.5218, 0.9576], ["O", 0.0039, 0.5393, 0.853], ["O", 0.0056, 0.4921, 0.9553], ["Hf", 0.5115, 0.1875, 0.6981], ["O", 0.1803, 0.4014, 0.8343], ["O", 0.6081, 0.7862, 0.9056], ["O", 0.0846, 0.8638, 0.7934], ["Hf", 0.9692, 0.3337, 0.7018], ["Hf", 0.604, 0.4637, 0.8129], ["Ti", 0.8171, 0.6971, 0.7575], ["Hf", 0.9678, 0.6234, 0.8089], ["Hf", 0.3328, 0.474, 0.9268], ["O", 0.3229, 0.0031, 0.8617], ["O", 0.2056, 0.7931, 0.7371], ["Hf", 0.7475, 0.3506, 0.7572], ["O", 0.5213, 0.9544, 0.7372], ["N", 0.35, 0.6689, 0.9524], ["Hf", 0.5142, 0.9797, 0.783], ["O", 0.5263, 0.5267, 0.8999], ["O", 0.5632, 0.2942, 0.7804], ["O", 0.3256, 0.5267, 0.7801], ["O", 0.8442, 0.714, 0.9599], ["O", 0.9813, 0.9565, 0.6735], ["N", 0.7933, 0.4354, 0.8063], ["O", 0.3766, 0.1239, 0.734], ["Hf", 0.0419, 0.3906, 0.8663], ["O", 0.9508, 0.2671, 0.904], ["O", 0.6534, 0.2856, 0.9577], ["Hf", 0.1764, 0.2284, 0.8086], ["Hf", 0.9715, 0.8062, 0.6951], ["O", 0.0566, 0.7124, 0.9074], ["Hf", 0.1648, 0.6484, 0.9334], ["Hf", 0.6089, 0.6967, 0.8641], ["O", 0.4509, 0.739, 0.8554], ["Hf", 0.0257, 0.862, 0.9316], ["O", 0.8353, 0.7391, 0.9043], ["O", 0.238, 0.998, 0.9184], ["O", 0.6605, 0.833, 0.96], ["O", 0.2713, 0.7813, 0.833], ["O", 0.2215, 0.2858, 0.903], ["O", 0.017, 0.0134, 0.9596], ["Hf", 0.9014, 0.6253, 0.8783], ["O", 0.3963, 0.4506, 0.7312], ["O", 0.6693, 0.8739, 0.6762], ["N", 0.1474, 0.0779, 0.8382], ["O", 0.1266, 0.5987, 0.7902], ["Hf", 0.5021, 0.6548, 0.7599], ["O", 0.8793, 0.1021, 0.7275], ["O", 0.8235, 0.641, 0.6703], ["Hf", 0.0351, 0.1754, 0.9309], ["O", 0.6029, 0.3828, 0.7256], ["O", 0.9615, 0.4648, 0.675], ["O", 0.0334, 0.0241, 0.9027]]}, "definitions": "The barrier for holes is the channel's valence edge less the insulator's, and that for electrons is the insulator's conduction edge less the channel's. By our own rule, the glass's valence edge passes over one filled level for every 20 anions, which in oxides usually puts it 0.2 to 0.7 eV under the highest, and with nitrogen can put it further. Its conduction edge passes over up to as many empty levels that are spread over fewer than ten atoms.", "run_times": ["r²SCAN and HSE06 on the channel's crystal (4 atoms): 11 s on 16 vCPUs (Intel Xeon).", "melt, quench and vibrations of the glass with PET-MAD, 6 runs (102 atoms): 1,681 to 1,885 s each on 4 vCPUs (AMD EPYC).", "r²SCAN relaxation of the glass in the DFT code, 6 runs (102 atoms): 253 to 744 s each on 16 vCPUs (AMD EPYC, Intel Xeon).", "levels of the glass in the DFT code, once with HSE06 and twice with dielectric-dependent PBE0, 6 runs (102 atoms): 489 to 1,122 s each on 16 vCPUs (AMD EPYC, Intel Xeon).", "melt and quench of the insulator on the channel with PET-MAD, 10 runs (281 atoms): 656 to 2,277 s each on 16 vCPUs (AMD EPYC, Intel Xeon).", "r²SCAN relaxation of the stack in the DFT code, 10 runs (371 atoms): 408 to 993 s each on 16 vCPUs (AMD EPYC, Intel Xeon)."]}